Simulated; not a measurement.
{"material": "amorphous SiO₂/largely crystalline HfO₂ with an oxide layer of 75% Ba and 25% Dy", "family": "dipole layers between amorphous silica and largely crystalline hafnia", "design": {"dopant": "Ba", "codopant": "Dy", "share": 25}, "added_cations_1e14_per_cm2": {"Ba": 5.44, "Dy": 1.81}, "method": "Learned potentials made this structure. NEP89 quenched the two films, and PET-MAD relaxed them, and then, with every mass set to 25 u, melted the middle of the stack at 5000 K, held it at 3200 K for 4.5 ps, cooled it to 1400 K in 9 ps and then to 100 K, and relaxed it. r²SCAN in our DFT code at 500 eV (PAW, Γ point, dipole correction) then relaxed it for up to 12 steps, towards 0.12 eV/Å. Atoms tagged 0 stayed where the potentials put them, and those tagged 2 moved as one body. The undoped stacks' and crystalline oxides' values were calculated beforehand in our DFT code, with the same PAW files. A threshold shift is the vacuum step of a blank, which is the same stack with a layer of HfO₂, less this stack's. The learned potential is poor for open 4f shells, so it melted Y in place of Dy, and only the DFT relaxation tells the two apart. There Dy is trivalent, with its 4f electrons held in the core, so their levels are left out of the gap.", "check_against_measurements": "This method missed its check: for six elements, differences between mean shifts were 0.32 V off, where 0.25 was allowed and predicting no change gives 0.44. That supports a large change's direction, and not its size. The other quantities are unchecked. No measured shift was compared for Ba. Measured with Dy alone, in other stacks: about −0.25 V from a 1 nm cap, of which an unknown share reached the interface (Van Elshocht et al., Journal of Vacuum Science and Technology B 27, 209, 2009).", "limits": "There is no silicon channel, gate metal or fixed charge, and the layer was put at the interface by hand. The potentials have no explicit long-range electrostatics. PET-MAD's energies favour large dipoles more than r²SCAN's do, so it probably exaggerates differences between layers. The slab's free faces can set its gap. The melt's height is fixed by an assumed volume for each oxide, which the added thickness mostly repeats.", "note": "This is one small glass. Its step scatters from glass to glass by 0.6 to 1.2 V, depending on the layer, so only the mean of many is a prediction. A state's shares are as our DFT code divides it among the atoms, and another division would give other shares.", "caution": "Some of these results are doubtful; see the notes after them.", "zero_of_the_shifts": "The blank only adds HfO₂ to HfO₂, which should shift nothing, yet its vacuum step lies 0.26 ± 0.05 V from that of the stack with no layer, for an unknown cause. So the zero of these shifts is unsure by about that much, and those from the blank were mostly more negative than the measured ones.", "threshold_shift_of_all_cells_V": {"mean": -1.202, "standard_error": 0.08, "cells": 128, "mean_from_the_stack_with_no_layer": -0.937}, "r2SCAN": {"vacuum_step_hafnia_less_silica_eV": -0.109, "slab_gap_eV": 3.97, "highest_filled_state_shares": {"O": 0.94, "Si": 0.0, "Hf": 0.06, "Ba": 0.01, "Dy": 0.0}, "lowest_empty_state_shares": {"O": 0.61, "Si": 0.14, "Hf": 0.04, "Ba": 0.11, "Dy": 0.1}, "threshold_shift_V": -0.859, "largest_force_left_eV_per_angstrom": 0.762, "dopants": {"Ba": {"effective_coordination_number": 6.24, "oxygen_bond_angstrom": 2.765, "share_of_its_oxygens_on_Si": 0.5, "share_of_its_oxygens_on_Hf": 0.5}, "Dy": {"effective_coordination_number": 5.01, "oxygen_bond_angstrom": 2.246, "share_of_its_oxygens_on_Si": 0.45, "share_of_its_oxygens_on_Hf": 0.55}}, "Si_O_Si_bridges": 45, "oxygens_on_one_Si": 7, "O_O_bonds": 0}, "structure_from_the_learned_potentials": {"cell_angstrom": [10.5, 10.5, 30.0], "elements": "O O O Si O O Si O O Si Si Si O O Si Si O Si O Si O Si Si Si O O Si O Si O O O Si Si O O Si O O Si O O Si O O O O O O O O O O Si O Si Si O O Si O O O O O O O O Si O O O O Hf Hf O O O O O O O O Hf Hf O O Hf O O O Hf O O O O Hf Hf O O O O Hf O Hf O O O Hf O Hf Hf O O O O O Hf Hf Hf O O O Hf Hf O O Hf O Hf O O O Hf O Hf O O O O Hf O Hf O O Ba Ba Ba O O O O O Dy O Ba Ba Dy O Ba O", "tags": "01101111001111000100001000001101110101111011110100001100111001111000101021211221222121121211111111222211122221221211122112212211122222112112221111111111111111111", "positions_angstrom": [[9.99, 1.163, 5.582], [7.377, 1.161, 11.203], [1.223, 9.529, 14.872], [6.334, 0.602, 7.372], [10.239, 8.207, 9.475], [7.723, 3.646, 10.262], [7.582, 2.729, 11.574], [1.067, 8.438, 11.405], [8.33, 4.993, 8.075], [7.31, 4.896, 9.339], [0.177, 1.447, 9.426], [4.534, 8.158, 10.216], [8.151, 9.151, 10.724], [0.258, 2.597, 10.571], [10.016, 8.405, 7.963], [2.273, 7.023, 7.192], [2.165, 5.665, 6.294], [7.531, 7.676, 11.239], [5.89, 4.426, 8.658], [10.462, 2.546, 6.371], [2.137, 4.033, 8.363], [7.879, 7.685, 6.149], [2.738, 3.858, 12.258], [8.198, 4.75, 6.458], [9.816, 9.944, 7.462], [5.176, 10.099, 6.82], [4.969, 8.501, 7.042], [7.59, 0.715, 6.354], [5.203, 2.421, 13.495], [7.202, 6.292, 10.254], [8.616, 7.689, 7.586], [3.708, 2.623, 12.69], [10.463, 2.514, 12.178], [0.118, 7.275, 10.702], [2.608, 6.528, 8.717], [9.311, 0.676, 9.665], [9.007, 10.452, 6.137], [5.111, 3.38, 14.78], [2.842, 4.295, 10.706], [7.892, 0.096, 10.069], [2.536, 7.652, 13.421], [3.49, 7.952, 6.598], [3.68, 6.67, 12.768], [9.282, 7.044, 11.552], [10.485, 1.145, 12.996], [5.618, 0.879, 13.639], [8.546, 9.016, 5.385], [8.942, 3.127, 12.416], [6.987, 0.029, 8.737], [0.841, 7.789, 7.241], [8.214, 6.169, 5.615], [1.482, 3.083, 6.01], [3.831, 6.925, 11.129], [2.496, 9.193, 13.945], [6.249, 7.796, 6.304], [5.566, 3.624, 7.259], [2.115, 5.182, 9.546], [7.424, 7.793, 12.881], [1.334, 0.348, 9.977], [2.477, 4.132, 6.779], [10.492, 2.224, 7.954], [6.332, 3.192, 12.489], [5.867, 8.424, 11.101], [3.4, 9.33, 10.304], [3.116, 5.179, 13.103], [5.664, 2.043, 7.572], [4.088, 3.887, 6.631], [4.992, 8.235, 8.631], [2.012, 9.75, 11.016], [6.736, 4.058, 6.211], [0.812, 5.848, 10.319], [9.41, 3.754, 6.028], [3.626, 0.475, 22.601], [9.043, 0.314, 20.529], [2.213, 5.732, 23.086], [0.125, 6.257, 17.62], [8.901, 6.562, 15.64], [8.834, 2.233, 24.566], [8.836, 9.229, 24.567], [10.11, 9.204, 19.95], [1.098, 0.482, 22.801], [6.349, 3.984, 22.801], [0.776, 9.233, 24.613], [6.526, 2.393, 19.159], [10.13, 0.482, 24.193], [8.056, 7.328, 18.747], [3.809, 9.563, 14.783], [2.214, 9.232, 23.086], [8.922, 9.565, 16.487], [8.835, 5.734, 24.568], [6.422, 8.55, 15.647], [9.171, 3.919, 20.5], [10.275, 2.02, 20.424], [7.779, 9.215, 21.03], [7.724, 2.375, 20.964], [4.919, 2.002, 20.28], [3.838, 7.606, 20.255], [3.539, 0.382, 20.489], [8.877, 7.476, 22.608], [3.584, 9.23, 24.559], [8.878, 0.478, 22.61], [0.776, 2.233, 24.614], [7.901, 7.842, 16.71], [4.751, 9.442, 19.876], [9.023, 4.973, 17.222], [6.35, 0.484, 22.8], [3.624, 3.979, 22.603], [1.096, 3.982, 22.798], [4.877, 7.482, 24.188], [2.411, 5.538, 20.932], [7.466, 9.233, 23.094], [2.212, 2.233, 23.086], [2.579, 0.687, 18.732], [6.024, 2.232, 24.614], [7.686, 5.767, 20.928], [4.914, 5.823, 20.671], [2.426, 2.315, 20.904], [4.877, 0.481, 24.186], [10.13, 3.982, 24.192], [1.24, 5.63, 19.171], [10.434, 3.946, 18.779], [1.099, 7.481, 22.8], [6.351, 7.484, 22.803], [3.838, 4.005, 20.451], [4.877, 3.982, 24.187], [6.024, 5.732, 24.615], [10.204, 5.866, 20.493], [8.993, 7.587, 20.513], [6.348, 1.635, 17.352], [7.464, 2.233, 23.093], [3.582, 2.23, 24.556], [3.584, 5.733, 24.558], [0.777, 5.731, 24.612], [10.13, 7.481, 24.192], [2.532, 3.967, 18.762], [6.431, 5.862, 19.22], [3.626, 7.478, 22.601], [2.484, 9.196, 21.015], [7.914, 4.063, 18.897], [8.875, 3.98, 22.61], [7.465, 5.733, 23.095], [6.024, 9.234, 24.614], [1.237, 2.254, 19.013], [5.319, 4.107, 18.882], [8.116, 0.882, 18.917], [1.648, 1.632, 14.92], [0.879, 9.062, 17.634], [7.301, 5.33, 13.993], [0.336, 1.42, 17.389], [2.405, 10.175, 12.567], [2.435, 7.258, 18.859], [5.011, 6.892, 13.611], [5.149, 7.219, 18.552], [8.614, 1.291, 16.872], [1.214, 3.441, 12.771], [4.454, 5.049, 16.546], [9.635, 9.121, 13.45], [5.709, 9.091, 13.658], [9.014, 3.419, 16.093], [4.918, 9.883, 17.31], [6.998, 5.679, 17.079]]}, "structure_after_r2SCAN": {"cell_angstrom": [10.5, 10.5, 30.0], "elements": "O O O Si O O Si O O Si Si Si O O Si Si O Si O Si O Si Si Si O O Si O Si O O O Si Si O O Si O O Si O O Si O O O O O O O O O O Si O Si Si O O Si O O O O O O O O Si O O O O Hf Hf O O O O O O O O Hf Hf O O Hf O O O Hf O O O O Hf Hf O O O O Hf O Hf O O O Hf O Hf Hf O O O O O Hf Hf Hf O O O Hf Hf O O Hf O Hf O O O Hf O Hf O O O O Hf O Hf O O Ba Ba Ba O O O O O Dy O Ba Ba Dy O Ba O", "tags": "01101111001111000100001000001101110101111011110100001100111001111000101021211221222121121211111111222211122221221211122112212211122222112112221111111111111111111", "positions_angstrom": [[9.99, 1.163, 5.582], [7.364, 1.192, 11.215], [1.314, 9.763, 14.691], [6.334, 0.602, 7.372], [10.228, 8.181, 9.466], [7.734, 3.641, 10.237], [7.626, 2.764, 11.574], [1.108, 8.462, 11.338], [8.33, 4.993, 8.075], [7.31, 4.896, 9.339], [0.178, 1.462, 9.413], [4.553, 8.214, 10.2], [8.186, 9.166, 10.689], [0.33, 2.597, 10.56], [10.016, 8.405, 7.963], [2.273, 7.023, 7.192], [2.165, 5.665, 6.294], [7.607, 7.67, 11.196], [5.89, 4.426, 8.658], [10.462, 2.546, 6.371], [2.137, 4.033, 8.363], [7.879, 7.685, 6.149], [2.825, 3.996, 12.196], [8.198, 4.75, 6.458], [9.816, 9.944, 7.462], [5.176, 10.099, 6.82], [4.969, 8.501, 7.042], [7.59, 0.715, 6.354], [5.274, 2.626, 13.505], [7.215, 6.307, 10.215], [8.616, 7.689, 7.586], [3.832, 2.788, 12.601], [10.558, 2.596, 12.176], [0.149, 7.281, 10.702], [2.608, 6.528, 8.717], [9.292, 0.736, 9.671], [9.007, 10.452, 6.137], [5.056, 3.538, 14.798], [2.965, 4.392, 10.647], [7.887, 0.122, 10.074], [2.533, 7.779, 13.34], [3.49, 7.952, 6.598], [3.702, 6.793, 12.76], [9.304, 7.021, 11.525], [10.602, 1.31, 13.097], [5.651, 1.084, 13.725], [8.546, 9.016, 5.385], [9.016, 3.167, 12.362], [6.987, 0.029, 8.737], [0.841, 7.789, 7.241], [8.214, 6.169, 5.615], [1.482, 3.083, 6.01], [3.874, 7.003, 11.124], [2.552, 9.34, 13.788], [6.249, 7.796, 6.304], [5.566, 3.624, 7.259], [2.123, 5.194, 9.529], [7.427, 7.762, 12.803], [1.319, 0.335, 9.858], [2.477, 4.132, 6.779], [10.492, 2.224, 7.954], [6.455, 3.319, 12.532], [5.888, 8.524, 11.053], [3.399, 9.36, 10.171], [3.145, 5.305, 13.067], [5.664, 2.043, 7.572], [4.088, 3.887, 6.631], [4.992, 8.235, 8.631], [2.025, 9.772, 10.9], [6.736, 4.058, 6.211], [0.831, 5.84, 10.326], [9.41, 3.754, 6.028], [4.424, 0.99, 22.046], [9.778, 0.827, 19.973], [3.011, 6.247, 22.531], [1.035, 6.755, 17.029], [9.375, 7.231, 15.339], [9.632, 2.748, 24.011], [9.634, 9.744, 24.012], [10.869, 9.725, 19.45], [1.896, 0.997, 22.246], [7.147, 4.498, 22.246], [1.574, 9.748, 24.058], [7.323, 2.954, 18.624], [10.928, 0.996, 23.638], [8.997, 7.574, 18.191], [3.882, 9.703, 14.601], [3.012, 9.747, 22.531], [9.087, 10.088, 16.119], [9.633, 6.248, 24.013], [6.701, 9.001, 15.255], [9.952, 4.456, 19.976], [11.031, 2.515, 19.913], [8.523, 9.715, 20.453], [8.497, 2.91, 20.419], [5.7, 2.498, 19.707], [4.709, 8.233, 19.644], [4.312, 0.935, 19.902], [9.675, 7.991, 22.054], [4.382, 9.745, 24.004], [9.676, 0.992, 22.055], [1.573, 2.748, 24.059], [8.112, 8.345, 16.461], [5.506, 10.079, 19.13], [9.764, 5.69, 16.727], [7.148, 0.999, 22.246], [4.422, 4.494, 22.048], [1.894, 4.497, 22.243], [5.675, 7.997, 23.633], [3.179, 6.006, 20.392], [8.264, 9.748, 22.539], [3.01, 2.748, 22.53], [3.33, 1.258, 18.138], [6.821, 2.747, 24.059], [8.478, 6.25, 20.415], [5.673, 6.421, 20.066], [3.2, 2.833, 20.342], [5.675, 0.996, 23.631], [10.928, 4.496, 23.637], [2.046, 6.124, 18.659], [11.228, 4.489, 18.307], [1.897, 7.996, 22.245], [7.148, 7.998, 22.248], [4.589, 4.509, 19.908], [5.675, 4.497, 23.632], [6.822, 6.247, 24.06], [11.008, 6.426, 19.96], [9.777, 8.094, 19.99], [7.19, 2.375, 16.752], [8.262, 2.748, 22.538], [4.38, 2.745, 24.001], [4.382, 6.248, 24.003], [1.575, 6.246, 24.058], [10.927, 7.996, 23.637], [3.304, 4.47, 18.208], [7.222, 6.292, 18.736], [4.424, 7.993, 22.046], [3.334, 9.689, 20.414], [8.687, 4.618, 18.382], [9.672, 4.495, 22.055], [8.263, 6.248, 22.54], [6.822, 9.749, 24.059], [1.962, 2.778, 18.5], [6.059, 4.619, 18.409], [8.83, 1.428, 18.386], [2.138, 1.834, 14.692], [1.607, 9.445, 17.232], [7.878, 5.383, 13.935], [0.958, 1.91, 16.959], [2.48, 10.28, 12.391], [3.396, 7.663, 18.246], [4.987, 7.059, 13.653], [6.282, 7.902, 18.016], [9.294, 1.781, 16.319], [1.307, 3.571, 12.665], [4.853, 5.831, 16.155], [9.618, 9.271, 13.534], [5.761, 9.204, 13.409], [9.685, 4.14, 15.573], [5.529, 10.98, 16.526], [7.551, 6.117, 16.572]]}, "notes_on_the_results": {"known_limit": "Where our DFT code holds a lanthanide's 4f shell in the core, it uses pslibrary's PAW files with an added f projector. That projector was set by agreement with VASP, so a repeat in VASP isn't wholly independent. "}, "run_times": ["melt and quench of 2 cells with the learned potential PET-MAD, 64 runs (161 atoms): 2,192 to 5,043 s each on 4 vCPUs (AMD EPYC, Intel Xeon).", "r²SCAN relaxation in our DFT code, 128 runs (161 atoms): 113 to 1,314 s each on 16 vCPUs (AMD EPYC, Intel Xeon).", "HSE06 single point in our DFT code, 4 runs (161 atoms): 537 to 1,134 s each on 16 vCPUs (AMD EPYC, Intel Xeon)."]}